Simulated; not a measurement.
{"step": "N(CH3)2* + N2H4* → HN(CH3)2* + NH2NH*", "face": "ε-TaN(10-11)", "about": "Part of a network of reactions for the thermal atomic layer deposition of TaN on itself. The slab was cut from the crystal at rev-vdW-DF2's lattice (a = 5.210, c = 2.913 Å), and is 9.2 Å thick, with its lowest 58% of atoms held and N outermost. In rev-vdW-DF2 it had the lowest surface energy of 12 endings with the film's own formula, of 4 low-index faces that aren't polar, each in its smallest cell. In rev-vdW-DF2's tests of this slab with Cl, CO and an adatom, a finer k-mesh than the energies' moved an energy of adsorption by up to 0.02 eV (0.7%), a wider cell (where the site was the same) by 0.006 eV (0.3%), and more held layers by 0.03 eV (1.1%), where the percentages are of those energies' mean size. Vibrations are taken on a rigid slab, so by the reduced mass the stretch of a bond to one of its N, other than H's, can be a quarter or more too low. The film is taken to be this form of the crystal, though it may grow in another, or be amorphous.", "method": "Plane-wave PAW DFT in our DFT code. rev-vdW-DF2 made the structures and vibrations, from starts that learned potentials proposed, and r²SCAN+rVV10, optB88-vdW and RPBE are single points on those structures. optB88-vdW is close kin to rev-vdW-DF2, so their agreement shows little, and RPBE has no dispersion, so it binds large fragments too weakly. A star marks what is adsorbed. Each fragment is alone in its cell on a clean face, where a film that grows is crowded and rough. Energies are electronic, with no zero-point energy unless they say so. The slab is Ta48N48, with its lowest 56 atoms held, in a cell of 1.12 nm² by 25 Å, with a dipole correction. Its k-mesh is 2×2 shifted for structures and 3×3 shifted for energies, which are extrapolated from a Gaussian smearing of 0.2 eV. Each energy had a search for lower electronic states. rev-vdW-DF2's also tested for a magnet, and the other methods have spin only where it found one. Wavenumbers are with the slab held still, so by the reduced mass the stretch of a bond to one of its atoms is too low, by up to about half where that atom is much the lighter. Reactants and products are each at their lowest found, and apart, from runs that aren't among those timed here. Atoms count as bonded within 1.22 times the sum of their covalent radii plus 0.1 Å, and hollows of different stacking aren't told apart.", "search": "The learned potential PET-MAD began 18 scans and 40 guesses with the bonds half made, and refined the lowest, which it also tried at 24 other places. Another learned potential climbed from 32 copies of the lowest tops. DFT tried 2 of the lowest paths, and a lower one may exist. Moves between sites and conformers are taken to be faster than the step. One calculator jumped between all these structures, which is the likely cause of any warning on its trajectory's energy.", "known_errors": ["Against 15 barriers of small molecules on Ru, Rh, Ir and NiAl, derived from measurements (three are those of functionals that match molecular beams, one of them RPBE), the mean absolute error was 0.41 eV (46% of the mean size) in rev-vdW-DF2, 0.50 (55%) in r²SCAN+rVV10, 0.35 (39%) in optB88-vdW and 0.16 (18%) in RPBE. On average rev-vdW-DF2 put the 7 from the gas 0.56 eV (77%) too low, the 5 splittings on the surface 0.29 eV (31%) too low and the 3 recombinations 0.28 eV (22%) too high. In rev-vdW-DF2, 29 differences between them of over 0.2 eV (0.87 on average) were 58% off, and 86% had the right sign. So rev-vdW-DF2 missed our pass mark (0.2 eV and 25%, with differences under 50% off and 85% right in sign). RPBE met it. Trends between faces are barely tested. No measured case had a halogen, a precursor or a large ligand, or was on Mo or a silicide.", "A random 162 steps were searched again on PET-MAD alone, about three times as hard and from another seed. In rev-vdW-DF2 its top was over 0.1 eV lower (about 14% of a typical barrier) in 24, and that much higher in 11. Only 10 of the lower ones were converged saddles that lead to the products, and those were at most 0.5 eV lower.", "As a test of the program alone, VASP made r²SCAN+rVV10 single points on the same structures for 1099 steps of smaller fragments without spin. Its barriers differed from our DFT code's by a mean 0.004 eV (0.6% of their mean size), and by at most 0.03."], "outcome": "The top is a saddle that was converged on DFT's forces, with a negative curvature along its mode. DFT relaxations from its two sides gave the structures before and after it. Those could stop at 0.05 eV/Å, so either may be a shelf and no true minimum.", "top_above_the_reactants_eV": {"rev-vdW-DF2": 0.34, "r²SCAN+rVV10": 0.39, "optB88-vdW": 0.35, "RPBE": 0.4, "range": "0.06 eV, 16% of their mean size (0.05 eV without RPBE)"}, "reaction_energy_eV": {"rev-vdW-DF2": -0.6, "r²SCAN+rVV10": -0.6, "optB88-vdW": -0.58, "RPBE": -0.54, "range": "0.06 eV, 10% of their mean size (0.02 eV without RPBE)", "signs": "agree"}, "rates": {"about": "By transition-state theory, at kT/h over the highest in free energy of the top and the two sides, with no tunnelling, diffusion or count of equivalent paths. Where two fragments meet, a constant is per site, and is to be multiplied by both coverages. The adsorbate's atoms vibrate harmonically on a rigid slab, with imaginary modes and those under 50 cm⁻¹ raised to that, which understates the entropy of what is loosely bound.", "°C": [200, 300, 400], "forward": {"rev-vdW-DF2_zero_point_change_to_the_top_eV": -0.12, "rev-vdW-DF2_prefactor_over_the_top_at_300_°C_per_s": "2.6e+12", "log10_rate_constant_per_s": {"rev-vdW-DF2": [10.0, 10.4, 10.8], "r²SCAN+rVV10": [9.5, 10.0, 10.4], "optB88-vdW": [9.9, 10.3, 10.7], "RPBE": [9.4, 9.9, 10.3], "range": [0.6, 0.5, 0.5], "range_without_RPBE": [0.5, 0.4, 0.4]}}, "backward": {"rev-vdW-DF2_zero_point_change_to_the_top_eV": -0.15, "rev-vdW-DF2_prefactor_over_the_top_at_300_°C_per_s": "2.5e+12", "log10_rate_constant_per_s": {"rev-vdW-DF2": [3.9, 5.4, 6.5], "r²SCAN+rVV10": [3.3, 4.9, 6.1], "optB88-vdW": [4.0, 5.5, 6.6], "RPBE": [3.9, 5.4, 6.5], "range": [0.7, 0.6, 0.5], "range_without_RPBE": [0.7, 0.6, 0.5]}}}, "in_rev-vdW-DF2": {"apart": {"N(CH3)2*": "N to 1 Ta", "N2H4*": "N to 1 Ta (×2)", "HN(CH3)2*": "N to 1 Ta", "NH2NH*": "N to 2 Ta; N to 1 Ta"}, "along_the_path": {"before": {"eV_against_the_top_on_the_structures_mesh": -0.26, "parting_N10–H11_Å": 1.03, "forming_N5–H11_Å": 2.36, "bonded": "N to 1 Ta (×3)"}, "top": {"eV_against_the_top_on_the_structures_mesh": 0.0, "parting_N10–H11_Å": 1.25, "forming_N5–H11_Å": 1.4, "bonded": "N to 1 Ta (×3)"}, "after": {"eV_against_the_top_on_the_structures_mesh": -0.35, "parting_N10–H11_Å": 1.92, "forming_N5–H11_Å": 1.05, "bonded": "N to 1 Ta (×3)"}}, "at_the_top": {"bonds_to_the_slab_Å": {"N5–Ta(s)": [2.17], "N10–Ta(s)": [2.28], "N13–Ta(s)": [2.34]}, "own_bonds_Å": {"C1–N5": 1.48, "N5–C6": 1.48, "N10–H11": 1.25, "N10–N13": 1.47}, "bader_charge_e": -0.52, "bader_charges_e": {"C1": 0.3, "N5": -1.15, "C6": 0.3, "N10": -0.8, "N13": -0.75}, "work_function_eV": {"clean": 4.28, "with_it": 3.29}, "d_band_centre_of_the_bonded_atoms_when_clean_eV": 0.84, "largest_move_of_a_slab_atom_Å": 0.13, "wavenumbers_cm-1": "1087i 77 97 119 147 196 215 226 248 265 277 345 445 468 549 597 705 888 913 1021 1068 1098 1115 1123 1202 1203 1315 1381 1410 1427 1433 1440 1454 1489 1556 1655 2866 2877 2929 2946 2989 3022 3296 3307 3383", "structure_Å": "C1 0.00 0.00 2.30; H2 0.32 1.02 2.58; H3 -0.24 -0.54 3.24; H4 -0.91 0.06 1.70; N5 1.06 -0.71 1.56; C6 2.23 -0.92 2.44; H7 2.70 0.04 2.71; H8 2.98 -1.53 1.92; H9 1.92 -1.43 3.37; N10 -0.05 -3.09 1.31; H11 0.58 -2.02 1.46; H12 -0.85 -3.05 1.95; N13 0.66 -4.37 1.51; H14 1.38 -4.25 2.23; H15 -0.03 -5.05 1.85; Ta(s) 1.56 -0.06 -0.44; Ta(s) -0.68 -2.70 -0.85; Ta(s) 1.50 -5.19 -0.51"}}, "run_times": ["a search for a fragment's poses with the learned potential PET-MAD (105 atoms): 527 s on 16 vCPUs (AMD EPYC).", "a search for a step's saddles with the learned potential PET-MAD (111 atoms): 1,435 s on 16 vCPUs (Intel Xeon).", "rev-vdW-DF2 search for a saddle and its ends in our DFT code, with the learned potential PET-MAD choosing the steps (111 atoms): 3,059 s on 16 vCPUs (Intel Xeon).", "rev-vdW-DF2 relaxation of a slab in our DFT code (96 atoms): 72 s on 16 vCPUs (AMD EPYC).", "rev-vdW-DF2 single point on a slab in our DFT code, with a search for lower electronic states, 3 runs (96 to 111 atoms): 51 to 1,572 s each on 16 vCPUs (Intel Xeon).", "r²SCAN+rVV10 single point on a slab in our DFT code, with a search for lower electronic states, 2 runs (96 to 111 atoms): 514 to 522 s each on 16 vCPUs (Intel Xeon).", "optB88-vdW single point on a slab in our DFT code, with a search for lower electronic states, 2 runs (96 to 111 atoms): 78 to 177 s each on 16 vCPUs (AMD EPYC).", "RPBE single point on a slab in our DFT code, with a search for lower electronic states, 2 runs (96 to 111 atoms): 66 to 153 s each on 16 vCPUs (AMD EPYC, Intel Xeon).", "searches for saddles and their ends with a learned potential, and not DFT (111 atoms): 34 s on one shared H100.", "rev-vdW-DF2 force constants of an adsorbate by finite differences in our DFT code, 3 runs (111 atoms): 772 to 864 s each on 16 vCPUs (AMD EPYC)."]}